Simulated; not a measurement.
{"material": "amorphous La₀.₉Sc₀.₁O₁.₀₉N₀.₂₇ on 4H-SiC", "family": "amorphous insulators on GaN and silicon carbide", "design": {"channel": "4H-SiC", "host": "La", "guest": "Sc", "share": 0.1, "nitrogen": 0.2}, "what": "band alignment of amorphous La₀.₉Sc₀.₁O₁.₀₉N₀.₂₇ on 4H-SiC(0001)", "method": "The line-up is the mean of 10 stacks in r²SCAN, and the insulator's edges are the median of 6 vibrating cells in dielectric-dependent PBE0. All were quenched with the learned potential PET-MAD. The channel's edges are HSE06's, with spin–orbit coupling. The code is our DFT code, but for the channel's lattice and spin–orbit shift and the permittivity, which are VASP's. The interfaces are abrupt, with no interlayer. A stack has a gap if r²SCAN gives it over 0.3 eV at its one k-point. The others are averaged in, and the barriers are unsound if they are the majority. The optical permittivity is from r²SCAN in VASP.", "check_against_measurements": {"summary": "Barriers for holes were compared with 18 photoemission values from three groups, mostly of simple oxides on GaN. A change of insulator within one group's values was 0.63 eV off, against 1.03 eV for predicting no change, but among the metal oxides alone it was hardly better than predicting no change. Barriers for electrons failed the same check (1.6 eV off, no better than no change), and oxynitrides, the interface's own dipole and the other properties are unchecked.", "properties": {"barrier for holes": {"bar": "missed, with an error in a change of 0.63 eV, where 0.5 was allowed and predicting no change gives 1.03", "least_change_taken_as_resolved": "0.65 eV"}}, "failed": {"barrier for electrons": "an error in a change of 1.63 eV, against a bar of 0.50 and 1.60 for predicting no change"}}, "known_limit": "Against 12 measured cases on GaN and SiC, ten of this method's conduction edges were within about 0.8 eV, as often high as low. MgO's was about 3 eV too low, and that of an oxide of Al and Ti 1.5 eV too high. So a change in the barrier for electrons between insulators was no better than predicting none.", "caveats": ["By our own rule, a cell is partly crystallised if its cations' strongest Bragg peak is over half a perfect crystal's. Glassy ones have 0.15 to 0.4 of it, and some lie between.", "The hybrid's gaps of these glasses can miss those of real films by about 2 eV either way. Silica's is 9.9 eV against a measured 8.9 (Afanas'ev and Stesmans, 2000), and MgO's barriers on GaN are 2.3 eV for holes and 0.1 for electrons, against a measured 1.2 and 2.8 (Supardan and colleagues, 2019)."], "percent_of_stacks_with_a_gap": 90.0, "channel_gap_ev": 3.137, "values": {"electron_barrier_ev": 0.02, "hole_barrier_ev": 0.322, "insulator_gap_ev": 3.479, "density_g_cm3": 5.794, "optical_permittivity": 4.748}, "standard_errors_of_sampling": {"electron_barrier_ev": 0.127, "hole_barrier_ev": 0.122, "insulator_gap_ev": 0.078, "density_g_cm3": 0.049, "optical_permittivity": 0.057}, "partly_crystallised_but_counted_with_the_rest": {"stacks": "2 of 10", "cells_of_the_glass": "0 of 6"}, "definitions": "The barrier for holes is the channel's valence edge less the insulator's, and that for electrons is the insulator's conduction edge less the channel's. By our own rule, the glass's valence edge passes over one filled level for every 20 anions, which in oxides usually puts it 0.2 to 0.7 eV under the highest, and with nitrogen can put it further. Its conduction edge passes over up to as many empty levels that are spread over fewer than ten atoms.", "run_times": ["r²SCAN and HSE06 on the channel's crystal in our DFT code (8 atoms): 8 s on 16 vCPUs (Intel Xeon).", "melt, quench and vibrations of the glass with PET-MAD, 6 runs (92 atoms): 1,493 to 1,580 s each on 4 vCPUs (AMD EPYC).", "r²SCAN relaxation of the glass in our DFT code, 6 runs (92 atoms): 249 to 747 s each on 16 vCPUs (AMD EPYC, Intel Xeon).", "levels of the glass in our DFT code, once with HSE06 and twice with dielectric-dependent PBE0, 6 runs (92 atoms): 270 to 1,005 s each on 16 vCPUs (AMD EPYC, Intel Xeon).", "melt and quench of the insulator on the channel with PET-MAD, 10 runs (271 atoms): 1,049 to 1,823 s each on 16 vCPUs (AMD EPYC).", "r²SCAN relaxation of the stack in our DFT code, 10 runs (367 atoms): 243 to 1,131 s each on 16 vCPUs (AMD EPYC, Intel Xeon)."]}